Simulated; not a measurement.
{"formula": "Ca3AgGa3", "space_group": "C2/m", "property": "orbital make-up of the electronic states", "method": {"name": "r²SCAN, with Löwdin's projections of the states", "program": "our DFT code", "known_error": "In our tests on 61 crystals, our DFT code and VASP agreed within 0.05 eV on a centre and 1 point on a share nine times in ten, but another choice of orbitals often changes a share by 10 to 60% of itself, and typically moves a centre by 0.1 eV, or by 0.3 for an early metal's d and 0.7 for a metal's p."}, "notes": ["Our DFT code projects the states on free atoms' orbitals, made orthogonal by Löwdin's method, and our own script averages over energy, so counts and shares are approximate.", "A shell's centre is the mean energy of the middle 80% of its filled states, over all its element's atoms, and its marks are the means around their 10% and 90% points. Its count includes its share of the bonds, so a formally empty shell has one too.", "Energies are from the Fermi level, and states are counted down to −12 eV, or −17 for Ga 4s and Ga 4p. A shell may have gaps between its marks, so its centre is a mean and needn't be a level. Weight in a distant band can pull a mark far out, and the centre too.", "Densities of states are of both spins, and are converged to about 5%, except beside narrow peaks and in dips. Those at the Fermi level are averaged over about 0.1 eV, so beside a steep edge they take in its tail.", "The rest of the states lies in shells that aren't named, such as most elements' outer s, or in no orbital, as between the atoms. Most metals' empty p shells aren't projected on, so their neighbours' counts and shares take in part of that weight.", "The empty d shell of Ca is projected on for the shares, and not for the counts.", "The d shell of Ca is wide enough to take in part of the neighbours' states, so its weight at the Fermi level can be too high."], "structure": {"cell": {"a": 10.858, "b": 4.555, "c": 14.811, "beta": 110.77}, "sites": [["Ca", "4i", 0.0353, 0, 0.3806], ["Ca", "4i", 0.1069, 0, 0.925], ["Ca", "4i", 0.247, 0, 0.2283], ["Ag", "4i", 0.2529, 0, 0.6016], ["Ga", "4i", 0.3726, 0, 0.4583], ["Ga", "4i", 0.3998, 0, 0.9223], ["Ga", "4i", 0.4573, 0, 0.7699]], "relaxed_in": "r²SCAN", "starting_structure": "a calculated one from the Alexandria database"}, "values": {"filled_shells": {"Ag 4d": {"electrons_per_atom": 9.8, "centre_eV": -5.12, "lower_mark_eV": -5.7, "upper_mark_eV": -4.5}, "Ga 4s": {"electrons_per_atom": 1.4, "centre_eV": -6.07, "lower_mark_eV": -8.0, "upper_mark_eV": -2.4}, "Ga 4p": {"electrons_per_atom": 2.9, "centre_eV": -1.75, "lower_mark_eV": -5.3, "upper_mark_eV": -0.3}}, "states_at_the_fermi_level_per_eV_per_atom": 0.7, "mean_states_per_eV_per_atom_in_ranges_from_the_fermi_level": {"−1.5 to 0 eV": 0.58, "−0.3 to 0 eV": 0.65, "0 to 0.3 eV": 0.59, "0 to 1.5 eV": 0.48}, "shares_at_the_fermi_level_percent": {"Ga 4p": 57, "Ca 3d": 32, "Ga 4s": 2, "Ag 4d": 2, "the rest": 8}, "states_at_the_fermi_level_per_eV_per_atom_of_its_element": {"Ca 3d": 0.51, "Ag 4d": 0.079, "Ga 4s": 0.035, "Ga 4p": 0.93}}, "ground_state": {"method": "r²SCAN", "program": "our DFT code", "energy_above_hull_meV_per_atom": 29, "magnetic_order": "none"}, "notes_on_the_results": {"notes": ["Within 1.5 eV of the Fermi level the density of states, per eV and atom and averaged over about 0.1 eV, is highest (0.70) at the Fermi level. It stays above half of that from −1.68 to +0.72 eV, which reaches beyond those 1.5 eV. Within 1.5 eV of the Fermi level it is lowest (0.31) at +0.95 eV."]}, "run_times": {"this_property": ["Our DFT code, r²SCAN single point with density of states, 2 runs (14 atoms, 9×9×9 k-mesh, 16×16×16 k-mesh for the density of states): 3.4 to 3.9 min each on 16 vCPUs (AMD EPYC).", "Of these, the runs added for the analysis of the shells (methods run: r²SCAN) used 55 vCPU-minutes.", "Of these, the runs added for the analysis of the Fermi level (methods run: r²SCAN) used 62 vCPU-minutes.", "A calculation may also rest on runs that weren't added for it."]}}